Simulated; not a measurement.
{"formula": "Sc(HCO2)3", "space_group": "R-3c", "property": "lattice thermal conductivity", "of": {"temperature_K": 600}, "method": {"name": "the phonons' Boltzmann equation with three-phonon, four-phonon and isotope scattering, and wave-like tunnelling between branches, on forces from r²SCAN+rVV10", "program": "The DFT code, phono3py 4.13 and FourPhonon 1.3, with our own scripts for the force constants", "known_error": "In our tests near 300 K, some in PBEsol, crystals that were too anharmonic for this method or had imaginary modes came out at 0.3 to 4 times the measured value."}, "notes": ["Wavevectors q are in the reciprocal axes of the conventional cell. After ≡ comes the shortest equivalent one.", "The remaining notes are on the crystal's structure and ground state.", "The gap in r²SCAN+rVV10 is typically 20 to 30% too narrow, by our tests."], "caution": "Some of these results are doubtful; see the notes after them.", "structure": {"cell": {"a": 10.343, "c": 9.05}, "sites": [["Sc", "6b", 0, 0, 0], ["H", "18e", 0.3283, 0, 0.25], ["C", "18e", 0.2223, 0, 0.25], ["O", "36f", 0.0183, 0.1759, 0.372]], "relaxed_in": "r²SCAN+rVV10", "starting_structure": "a measured one from the Crystallography Open Database"}, "values": {"conductivity_W_per_m_K": null}, "ground_state": {"method": "r²SCAN+rVV10", "program": "dft", "energy_above_hull_meV_per_atom": 123, "magnetic_order": "none"}, "notes_on_the_results": {"notes": ["The conductivity isn't settled, since at 600 K the calculated widths of its phonons are on average 69.2% of their frequencies, counting none as over 100%, and we trust this perturbation theory only up to 8%. Without four-phonon scattering, whose calculated rates are unsure once they are so high, the mean width would be 10.2%. The fitted force constants give no imaginary phonon.", "Much of the heat would pass by tunnelling between modes, which this method overestimates in a crystal of weakly bound layers, chains or molecules. The solution itself came to 2.47 W/(m K), as a mean over directions. That and the figures below may be far off, and count as no values. In our tests, crystals that were too anharmonic mostly came out at 0.4 to 0.9 times their measured conductivities, but CuI at 4 times. The force constants were fitted to the forces in 54 randomly displaced supercells, with Born charges found by perturbation theory with r²SCAN.", "By direction, the solution came to 1.91 W/(m K) in the plane of a and b, and 3.60 along c. The lowest isn't settled, since much of it is tunnelling between modes, which this method overestimates across weakly bound layers or chains.", "The heat capacity is 2.78 MJ/(m³ K). In displacements as large as classical thermal motion's, the cubic forces are 21% of the harmonic ones. The strongest bonds set that figure, which says little of a loosely held atom. Over all the modes, most of which carry little heat, the phonons' widths are on average 69.2% of their frequencies, and would be 10.2% without four-phonon scattering. Four-phonon collisions make 76% of the scattering of those that carry the heat.", "Half of the heat is carried by phonons below 148 cm⁻¹, and nine tenths below 446, in a spectrum that reaches 3062 and whose widest gap runs from 1743 to 3058. Half is carried by free paths of over 0.17 nm, in modes that hold 2.6% of the heat capacity. Half is carried by phonons that are faster than 2.4 km/s, and half by those that live longer than 0.08 ps. These medians follow whichever modes still carry the heat, so more scattering can raise them.", "By frequency, in steps of 200 cm⁻¹ from zero, the shares of the heat are 57, 20, 16, 1, 0, 0, 0, 2 and 5%. By branch, counted from the lowest at each wavevector, the first 6 carry 9, 19, 8, 0, 0 and 0%, and the other 72 together 63%.", "These are the 8 modes with the largest shares of the heat on this mesh of 375 wavevectors, each with its number of equivalent wavevectors, its frequency, speed and lifetime, and their joint share: branch 2 at q = (1/5, 0, 0), ×6, 19 cm⁻¹, 3.0 km/s, 1.7 ps, 12.2%; branch 3 at q = (1/5, 0, 0), ×6, 26 cm⁻¹, 3.8 km/s, 0.33 ps, 3.8%; branch 2 at q = (2/5, 0, 0), ×6, 35 cm⁻¹, 2.5 km/s, 0.50 ps, 1.7%; branch 1 at q = (1/5, 1/5, 0), ×6, 17 cm⁻¹, 1.3 km/s, 1.3 ps, 1.3%; branch 1 at q = (1/5, 0, 0), ×6, 12 cm⁻¹, 2.0 km/s, 0.33 ps, 1.1%; branch 3 at q = (1/5, 0, 1/5), ×6, 55 cm⁻¹, 4.8 km/s, 0.07 ps, 1.1%; branch 71 at q = (1/5, 1/5, 1/5), ×12, 1619 cm⁻¹, 13 km/s, 0.02 ps, 1.0%; branch 3 at q = (0, 0, 1/5), ×2, 51 cm⁻¹, 6.2 km/s, 0.08 ps, 1.0%. The modes nearest Γ also stand for the longer waves that the mesh misses, so their shares, and those of the lowest frequencies, depend on the mesh. The four-phonon rates are sampled at random, so the lifetime and share of a mode that is scattered mostly that way can be far off.", "It would be 26% higher without four-phonon scattering, the same with one isotope of each element, and the same by relaxation times. Tunnelling between modes gives 98% of it, or 2.4 W/(m K), which is left out of the shares of the heat above. In grains of 100 nm, whose walls scatter every phonon, it is 2.47 W/(m K), or 100% as much. That includes 2.4 W/(m K) of tunnelling, which was calculated again with the walls' scattering added to the modes' widths. Of the heat in those grains, tunnelling aside, half is carried below 149 cm⁻¹ and nine tenths below 446, and the lowest three branches carry 35%. Tunnelling isn't calculated again for the mean values without four-phonon scattering and with one isotope of each element, but is held at 2.4 W/(m K).", "By the fitted force constants, the lowest optical mode at Γ is 67 cm⁻¹, moving the atoms mostly perpendicular to c, with 64% of its kinetic energy on O and 29% on Sc; and the lowest mode of the waves that double the cell, at q = (0, 1/2, 1) ≡ (1/2, 1/2, 0), is 34 cm⁻¹, with 53% of its kinetic energy on O, 29% on Sc and 16% on C. Under 40 cm⁻¹ the fit can be off by tens of cm⁻¹, and can hide a weak instability. A mode can be low because its atoms are heavy, so these shares needn't show which atom is held most loosely.", "At 600 K its phonons are strongly damped. Heat then also shifts their frequencies, which is left out, and can change the value by a third or more. The widths and the four-phonon share may be too high, and the conductivity too low, since the crystal has stiff bonds, with phonons up to 3062 cm⁻¹, and where such bonds swing, as in a molecular ion, this method can overstate four-phonon scattering. Hydrogen's zero-point motion is large, and its effect on the force constants is left out. In our test, r²SCAN gave LiH 1.5 times its measured conductivity, and NaH 3 times a pressed pellet's.", "A separate calculation of its harmonic spectrum, by frozen waves, found no imaginary mode at its own wavevectors.", "The remaining notes are on the crystal's structure and ground state.", "Its volume ends 6% smaller than in the measured structure from which it began. The calculation leaves out thermal and zero-point expansion."]}, "run_times": {"this_property": ["Drawing of randomly displaced supercells: 4 s on 4 vCPUs (AMD EPYC).", "r²SCAN+rVV10 single point, 58 runs: from 5 s (78 atoms, 4 k-points) to 23 s (130 atoms, 2×2×2 k-mesh) on 16 vCPUs (AMD EPYC), summing to 11 min.", "r²SCAN DFPT permittivity and Born charges with their ground state (26 atoms, 54 k-points, further k-points of its own for the field's response): 13 s on 16 vCPUs (AMD EPYC).", "phono3py and FourPhonon, phonon Boltzmann transport with three-phonon scattering and randomly sampled four-phonon processes, after a fit of force constants to given forces (26 atoms, 375 three-phonon q-points): 4.3 min on 16 vCPUs (Intel Xeon).", "Together these used 4.0 vCPU-hours."]}}